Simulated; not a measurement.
{"formula": "LiAg2CuCl4", "space_group": "Pmn2_1", "property": "electric field gradients and quadrupole couplings", "method": {"name": "r²SCAN", "program": "dft", "known_error": "In our tests on 74 crystals, 83 quadrupole couplings of various elements lay typically 10% from the measured ones, and within 25% four times in five, though small ones can be far off."}, "notes": ["The gradients are for atoms at rest. Vzz is the tensor's principal value of largest size. A coupling is the size of eQVzz/h, for the isotope's tabulated quadrupole moment Q (Stone, IAEA, INDC(NDS)-0833, 2021). A site's number counts its element's sites in the structure's order.", "The remaining notes are on the crystal's structure and ground state.", "r²SCAN binds monovalent Cu in halides too weakly against divalent Cu and the metal, by 0.3 to 0.5 eV for each Cu atom in our tests against measurement. So it makes the real CuCl, CuBr and CuI unstable, and halides with less Cu too stable.", "r²SCAN puts Cu's and Ag's filled d levels too high, so such a compound's gap is typically 1 to 2 eV too narrow, and can close."], "structure": {"cell": {"a": 7.771, "b": 7.115, "c": 6.631}, "sites": [["Li", "2a", 0, 0.1642, 0], ["Ag", "4b", 0.247, 0.6775, 0.0155], ["Cu", "2a", 0, 0.8391, 0.4969], ["Cl", "2a", 0, 0.1334, 0.354], ["Cl", "2a", 0, 0.8662, 0.8465], ["Cl", "4b", 0.246, 0.673, 0.4038]], "relaxed_in": "r²SCAN", "starting_structure": "a calculated one from the Alexandria database"}, "values": {"sites": {"Li": {"Vzz_1e21_V_per_m2": 0.012, "asymmetry": 0.0, "isotope": "7Li", "quadrupole_coupling_size_MHz": 0.012, "highest_NQR_line_MHz": 0.006}, "Ag": {"Vzz_1e21_V_per_m2": -3.05, "asymmetry": 0.62}, "Cu": {"Vzz_1e21_V_per_m2": -0.62, "asymmetry": 0.51, "Vzz_axis": "towards a neighbouring Cl", "isotope": "63Cu", "quadrupole_coupling_size_MHz": 3.32, "highest_NQR_line_MHz": 1.73}, "Cl1": {"Vzz_1e21_V_per_m2": 3.43, "asymmetry": 0.01, "isotope": "35Cl", "quadrupole_coupling_size_MHz": 6.77, "highest_NQR_line_MHz": 3.39}, "Cl2": {"Vzz_1e21_V_per_m2": 4.4, "asymmetry": 0.26, "isotope": "35Cl", "quadrupole_coupling_size_MHz": 8.7, "highest_NQR_line_MHz": 4.4}, "Cl3": {"Vzz_1e21_V_per_m2": -3.84, "asymmetry": 0.39, "isotope": "35Cl", "quadrupole_coupling_size_MHz": 7.58, "highest_NQR_line_MHz": 3.88}}}, "ground_state": {"method": "r²SCAN", "program": "dft", "energy_above_hull_meV_per_atom": 39, "magnetic_order": "none"}, "notes_on_the_results": {"notes": ["By Löwdin's projections, Cu's d orbitals hold 9.91 electrons, and dxy + dx²−y² − (dxz + dyz)/2 − dz² is 0.00, with z along the axis of Vzz. These counts move charge from anions to cations, so they compare only between sites with like neighbours, and to about 0.03 electron. A positive imbalance makes Vzz more positive, but uneven p orbitals, which aren't counted, often outweigh it."]}, "run_times": {"this_property": ["r²SCAN single point with electric field gradients (16 atoms, 120 k-points): 59 s on 4 vCPUs (Intel Xeon).", "r²SCAN single point (16 atoms, 120 k-points): 80 s on 4 vCPUs (Intel Xeon).", "Together these used 9.3 vCPU-minutes."]}}